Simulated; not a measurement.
{"material": "perovskite SrTiO₃ with 1 Si for Ti in 8 formula units, stress-free", "wanted": "its permittivity, soft modes and gap, as a capacitor's dielectric", "series": ["perovskite SrTiO₃ with 1 M for Ti in 8 formula units, stress-free: M changes", "perovskite SrTiO₃ with n times 1 Si for Ti, in the lowest arrangement found, stress-free: the share changes", "perovskite SrTiO₃ with n times 1 Si for Ti, with its cations in a quasi-random order, stress-free: the share changes", "perovskite ATiO₃ with 1 Si for Ti in 8 formula units, stress-free: A changes", "perovskite SrMO₃ with 1 Si for M in 8 formula units, stress-free: M changes"], "method": "Plane-wave PAW DFT in VASP 6.6.1 (a patched build, r10), at 0 K and without spin, in a neutral periodic cell, Sr₈Ti₇SiO₂₄. It has a cutoff of 600 eV, mostly the GW potentials, a correction for Pulay stress, and 8 k-points, moved a quarter of a step off Γ. The learned potential PET-MAD searched for distortions from 34 shaken starts, and PBEsol relaxed its lowest minimum. Each functional relaxed the atoms and the lattice itself, and went on downhill wherever a vibration at Γ was unstable, alone or with a strain, whose stiffness was taken from the learned potential. So only distortions with this cell's period were tried. Force constants are by central differences: along all 117 directions in PBEsol, and along the soft and polar ones (18 in r²SCAN+rVV10 and 23 in the LDA) in the others, with PBEsol's between the rest. Optical permittivities and Born charges are by perturbation theory, which VASP doesn't have for meta-GGAs. So each permittivity that is labelled r²SCAN+rVV10 has that functional's structure and forces, but PBEsol's optical part and Born charges on that structure. For fields of 1 MV/cm, the atoms are relaxed at fixed strain under the field's forces on their zero-field Born charges, with the symmetry that the field leaves. Gaps are on a finer mesh through Γ. A hybrid's is for the r²SCAN+rVV10 structure, as PBEsol's gap there plus the hybrid's change from it on a coarse mesh. The dielectric-dependent hybrid is PBE0 with its share of exact exchange set to 1 over PBEsol's mean optical permittivity there.", "definitions": "Permittivities are relative and at fixed strain, for one domain with classical ions at 0 K, and have no part from moving walls, hopping defects or carriers. a, b and c are the conventional axes of the ideal perovskite structure, as this cell deforms them. Where it shears them, values along a, b and c are along the three perpendicular directions that lie nearest to them. A mean is a third of the trace. A numerical range is for every force constant being 0.1 eV/Å² stiffer or softer, and a permittivity is given as over a value where a direction that carries a dipole is too flat to resolve. The permittivity between two fields is the change in electric displacement over the change in field, each applied to the relaxed cell. An axis's soft mode is the lowest transverse vibration that gives at least a tenth of the ions' permittivity along it, or else the one that gives most. Where several give about a tenth, a slight change in the forces can change which that is. A negative frequency is an imaginary one. A polar distortion is one that allows a polarisation which the ions on their ideal sites wouldn't, and may be only a dopant's off-centring. Shifts are from the nearest ideal sites, less the anions' mean shift. Their polarisation has no part from the electrons, and includes that of the atoms that move around a dopant or vacancy, which isn't ferroelectricity. Space groups hold within 0.012 Å, and coordinations are Hoppe's effective ones. A cell's framework is the bonds of the cations on Ti's sites, up to 1.3 times each one's mean length. The cell counts as its phase while it keeps most of the ideal framework's bonds, gains few others, and keeps roughly its shape, so it may be tilted, distorted, or rebuilt around a dopant.", "known_errors": ["Against measurements, where the first method is judged by marks that were set beforehand. In these checks alone, a cell with any polar distortion counts as having a 1/ε of 0, since none of the measured crystals is ferroelectric.", "1/ε of titanates and KTaO₃ at room temperature, in r²SCAN+rVV10, PBEsol and the LDA: 5 values are off by a mean 46%, 61% and 32%, or with signs −43%, −61% and −12% (mark 20%). That misses. Scored again afterwards, with each polar cell's own permittivity: 5 values are off by a mean 36%, 42% and 32%, or with signs −33%, −41% and −12%.", "1/ε of rutile, titanates and BaZrO₃ under 50 K, in r²SCAN+rVV10, PBEsol and the LDA: 6 values are off by a mean 32%, 49% and 31%, or with signs −27%, −49% and −2.7% (mark 20%). That misses.", "1/ε between undoped oxides or their axes, in r²SCAN+rVV10, PBEsol and the LDA: 20 changes are off by 23%, 24% and 26% of their mean size (mark 50%); the sign is right in 20, 20 and 20 of 20 (mark 80%). That passes. Scored again afterwards, with each polar cell's own permittivity: 20 changes are off by 24%, 26% and 26% of their mean size; the sign is right in 20, 19 and 20 of 20.", "1/ε with doping or alloying, in rutile, perovskites and MgO, where Al in rutile has only a sign, in r²SCAN+rVV10, PBEsol and the LDA: 7 changes are off by 132%, 122% and 136% of their mean size (mark 50%); the sign is right in 8, 5 and 7 of 10 (mark 80%). That misses. Scored again afterwards, with each polar cell's own permittivity: 7 changes are off by 62%, 72% and 63% of their mean size; the sign is right in 8, 6 and 7 of 10.", "Whether a crystal, alloy or strained film is ferroelectric when cold, in r²SCAN+rVV10, PBEsol and the LDA: it's right in 17, 15 and 17 of 19 (mark 80%). That passes.", "SrTiO₃'s permittivity between ±1 MV/cm at room temperature, from a fit that is probably extrapolated, and which of two directions in rutile a field lowers more, in r²SCAN+rVV10, PBEsol and the LDA: 1 value is off by 39%, 54% and 17%, or with signs 39%, 54% and 17% (mark 30%); the sign is right in 1, 1 and 1 of 1 (mark 100%). That misses.", "Undoped oxides' soft modes at room temperature, in r²SCAN+rVV10, PBEsol and the LDA: 11 values are off by a mean 17%, 27% and 15%, or with signs −14%, −27% and −9% (mark 15%). That misses.", "Undoped oxides' lattice constants at room temperature, in r²SCAN+rVV10, PBEsol and the LDA: 12 values are off by a mean 0.2%, 0.3% and 1.2%, or with signs −0.2%, −0.3% and −1.2% (mark 0.5%). That passes.", "Undoped oxides' optical permittivity, which for the first method is PBEsol's on its structure, in r²SCAN+rVV10, PBEsol and the LDA: 7 values are off by a mean 15%, 16% and 15%, or with signs 15%, 16% and 15% (mark 10%). That misses.", "Undoped oxides' gaps, mostly optical ones, in HSE06, the dielectric-dependent hybrid, r²SCAN+rVV10, PBEsol and the LDA: 18 values are off by a mean 8%, 6%, 29%, 42% and 40%, or with signs −2.6%, 3.0%, −29%, −42% and −40% (mark 10%); 11 changes are off by 38%, 20%, 38%, 48% and 43% of their mean size (mark 50%); the sign is right in 10, 11, 10, 9 and 10 of 11 (mark 80%). That passes.", "Undoped SrTiO₃ is slightly ferroelectric here in r²SCAN+rVV10 and PBEsol, but not in the LDA, so a change that undoes this can raise its permittivity. The real crystal isn't polar even when cold, because of its ions' quantum motion, which is left out here.", "A ferroelectric cell's permittivity is that of one frozen domain. So a dopant or strain that makes it more polar can lower it here, and yet raise it at room temperature, by bringing the Curie point nearer. No such permittivity has a check against measurements.", "A finer k-mesh moved a soft mode's force constant by up to 0.1 eV/Å² in rutile, anatase and SrTiO₃, which is about 3% of a permittivity of 100, and 30% of one of 1,000. Equivalent axes can differ by as much. Four cases were repeated whole on finer meshes, which moved their gaps by under 1%.", "In the first 63 repeats in Quantum ESPRESSO, with other potentials, PBEsol's 1/ε differed by a median 3%. Soft crystals differed more: KTaO₃'s permittivity was about 330 here and 2,500 there, and BaO's 109 and 75.", "A doped cell is one arrangement, and not an average over them. So the arrangement, and the cell's shape, can decide the sign of a change, and of a trend with the share.", "The learned potential slightly favours polar forms. Of the first 135 cells that were searched again from another seed, two ended lower, by 1 and 4 meV per formula unit. "], "doubts": ["Some of these results are doubtful; see the notes after them."], "static_permittivity_along_a_b_c": {"r²SCAN+rVV10": [337, 337, 337], "PBEsol": [670, 670, 670], "LDA": [201, 201, 201]}, "mean_static_permittivity": {"r²SCAN+rVV10": 337, "PBEsol": 670, "LDA": 201}, "principal_static_permittivities": {"r²SCAN+rVV10": [331, 331, 350], "PBEsol": [590, 590, 840], "LDA": [187, 187, 230]}, "optical_permittivity_along_a_b_c": {"PBEsol on the r²SCAN+rVV10 structure": [6.05, 6.05, 6.05], "PBEsol": [6.05, 6.05, 6.05], "LDA": [6.05, 6.05, 6.05]}, "along c (the most polarisable axis in PBEsol)": {"static_permittivity's_numerical_range": {"r²SCAN+rVV10": [296, 391], "PBEsol": [520, 990], "LDA": [185, 221]}, "permittivity_between_fields_of_±1_MV_per_cm": {"r²SCAN+rVV10": 174, "PBEsol": 194, "LDA": 146}, "polarisation_gained_in_each_field_uC_per_cm2": {"r²SCAN+rVV10": [15.31, 15.31], "PBEsol": [17.11, 17.11], "LDA": [12.84, 12.84]}, "energy_stored_in_each_field_J_per_cm3": {"r²SCAN+rVV10": [5.87, 5.87], "PBEsol": [5.78, 5.78], "LDA": [5.61, 5.61]}}, "soft_mode_along_a_b_c_per_cm": {"r²SCAN+rVV10": [74, 74, 74], "PBEsol": [49, 49, 49], "LDA": [90, 90, 90]}, "its_share_of_the_ions'_permittivity": {"r²SCAN+rVV10": [0.24, 0.24, 0.24], "PBEsol": [0.41, 0.41, 0.41], "LDA": [0.29, 0.29, 0.29]}, "the_cell's_lowest_and_highest_optical_vibration_per_cm": {"PBEsol": [40, 835]}, "gap_eV": {"r²SCAN+rVV10": 2.25, "PBEsol": 1.89, "LDA": 1.91, "HSE06": 3.36, "dielectric-dependent hybrid": 3.33}, "dielectric-dependent_hybrid's_share_of_exact_exchange": 0.165, "space_group": {"r²SCAN+rVV10": "R-3", "PBEsol": "R-3", "LDA": "R-3"}, "a_b_c_A": {"r²SCAN+rVV10": [3.867, 3.867, 3.867], "PBEsol": [3.861, 3.861, 3.861], "LDA": [3.827, 3.827, 3.827]}, "angles_deg": {"r²SCAN+rVV10": [90.0, 90.0, 90.0], "PBEsol": [90.1, 89.9, 89.9], "LDA": [90.1, 89.9, 89.9]}, "volume_per_formula_unit_A3": {"r²SCAN+rVV10": 57.81, "PBEsol": 57.57, "LDA": 56.04}, "mean_polar_shift_of_Ti_along_a_b_c_A": {"r²SCAN+rVV10": [0.0, 0.0, 0.0], "PBEsol": [0.0, 0.0, 0.0], "LDA": [0.0, 0.0, 0.0]}, "mean_angle_at_the_anions_that_join_octahedra_deg": {"r²SCAN+rVV10": 175.6, "PBEsol": 173.1, "LDA": 172.1}, "what_explains_them_in_r²SCAN+rVV10": {"by_element": {"Sr": {"mean_bond_A": 2.727, "shortest_bond_A": 2.655, "coordination": 11.8, "largest_shift_A": 0.04, "mean_PBEsol_born_charge_along_a_b_c_e": [2.55, 2.55, 2.55]}, "Ti": {"mean_bond_A": 1.946, "shortest_bond_A": 1.926, "coordination": 5.9, "largest_shift_A": 0.0, "mean_PBEsol_born_charge_along_a_b_c_e": [7.12, 7.12, 7.12]}, "Si": {"mean_bond_A": 1.839, "shortest_bond_A": 1.839, "coordination": 6.0, "largest_shift_A": 0.0, "mean_PBEsol_born_charge_along_a_b_c_e": [5.23, 5.23, 5.23]}, "O": {"largest_shift_A": 0.11, "mean_PBEsol_born_charge_along_a_b_c_e": [-3.15, -3.15, -3.15]}}, "framework's_bonds": {"ideal": 48, "lost": 0, "new": 0}, "valence_edge": {"over_the_mean_potential_at_the_oxygen_cores_eV": 122.32, "elements'_shares": {"O": 0.98}}, "conduction_edge": {"over_the_mean_potential_at_the_oxygen_cores_eV": 124.56, "elements'_shares": {"Ti": 0.95}}}, "changes": {"from": "perovskite SrTiO₃, stress-free", "1000 over the mean static permittivity": {"r²SCAN+rVV10": 1.5, "PBEsol": -1.6, "LDA": 3.5, "methods_agree_on_the_sign": "no"}, "the permittivity between fields of ±1 MV/cm along the most polarisable axis": {"r²SCAN+rVV10": -65.0, "PBEsol": -73.0, "LDA": -49.0, "methods_agree_on_the_sign": "yes"}, "the gap, in eV": {"r²SCAN+rVV10": -0.13, "PBEsol": -0.23, "LDA": -0.07, "HSE06": -0.13, "dielectric-dependent hybrid": -0.09, "methods_agree_on_the_sign": "yes"}}, "r²SCAN+rVV10_structure": {"cell_A": [[7.733, 0.002, 0.002], [0.002, 7.733, -0.002], [0.002, -0.002, 7.733]], "fractional_positions": {"Sr": "0.0028 0.0034 0.9970; 0.0034 0.0030 0.5028; 0.0023 0.4977 0.9977; 0.0030 0.4972 0.5034; 0.4970 0.0028 0.9966; 0.4977 0.0023 0.5023; 0.4966 0.4970 0.9972; 0.4972 0.4966 0.5030", "Ti": "0.2500 0.2500 0.2500; 0.2500 0.7500 0.2500; 0.2500 0.7500 0.7500; 0.7500 0.2500 0.2500; 0.7500 0.2500 0.7500; 0.7500 0.7500 0.2500; 0.7500 0.7500 0.7500", "Si": "0.2500 0.2500 0.7500", "O": "0.2523 0.2523 0.9878; 0.0012 0.2600 0.2474; 0.2399 0.0012 0.2476; 0.2477 0.2477 0.5122; 0.0122 0.2477 0.7523; 0.2523 0.0122 0.7523; 0.2400 0.7474 0.9988; 0.0007 0.7395 0.2602; 0.2601 0.4988 0.2524; 0.2600 0.7526 0.5012; 0.0012 0.7524 0.7399; 0.2477 0.4878 0.7477; 0.7476 0.2399 0.9988; 0.4988 0.2400 0.2526; 0.7602 0.0007 0.2605; 0.7524 0.2601 0.5012; 0.4878 0.2523 0.7477; 0.7474 0.0012 0.7400; 0.7605 0.7602 0.9993; 0.4993 0.7605 0.2398; 0.7398 0.4993 0.2395; 0.7395 0.7398 0.5007; 0.4988 0.7476 0.7601; 0.7526 0.4988 0.7600"}}, "notes_on_the_results": {"doubts": ["In PBEsol a vibration that carries a dipole is so soft that the static permittivity along c (the most polarisable axis in PBEsol) is uncertain by more than 20%.", "The functionals differ more than twofold on the static permittivity along c (the most polarisable axis in PBEsol)."]}, "run_times": ["a search with the learned potential PET-MAD (40 atoms): 329 s on 16 vCPUs (AMD EPYC).", "PBEsol relaxation in VASP, 2 runs (40 atoms): 263 to 498 s each on 32 vCPUs (AMD EPYC).", "PBEsol forces on displaced atoms in VASP, 3 runs (40 atoms): 1,001 to 1,545 s each on 32 vCPUs (AMD EPYC, Intel Xeon).", "r²SCAN+rVV10 relaxation in VASP, 2 runs (40 atoms): 808 to 1,790 s each on 32 vCPUs (AMD EPYC, Intel Xeon).", "PBEsol permittivity and Born charges by perturbation theory in VASP, 2 runs (40 atoms): 1,137 to 1,538 s each on 32 vCPUs (AMD EPYC).", "r²SCAN+rVV10 forces on displaced atoms in VASP, 2 runs (40 atoms): 1,232 to 1,323 s each on 32 vCPUs (AMD EPYC).", "r²SCAN+rVV10 relaxation under constant forces in VASP, 3 runs (40 atoms): 740 to 1,248 s each on 32 vCPUs (AMD EPYC, Intel Xeon).", "r²SCAN+rVV10 levels on a fine mesh in VASP (40 atoms): 925 s on 32 vCPUs (AMD EPYC).", "PBEsol relaxation under constant forces in VASP (40 atoms): 763 s on 32 vCPUs (Intel Xeon).", "PBEsol levels on a fine mesh in VASP, 2 runs (40 atoms): 594 to 642 s each on 32 vCPUs (AMD EPYC).", "LDA relaxation in VASP (40 atoms): 193 s on 32 vCPUs (Intel Xeon).", "LDA forces on displaced atoms in VASP, 2 runs (40 atoms): 325 to 1,335 s each on 32 vCPUs (AMD EPYC, Intel Xeon).", "LDA permittivity and Born charges by perturbation theory in VASP (40 atoms): 1,435 s on 32 vCPUs (AMD EPYC).", "LDA relaxation under constant forces in VASP (40 atoms): 613 s on 32 vCPUs (AMD EPYC).", "LDA levels on a fine mesh in VASP (40 atoms): 882 s on 32 vCPUs (Intel Xeon).", "HSE06 single point in VASP (40 atoms): 771 s on 32 vCPUs (AMD EPYC).", "dielectric-dependent hybrid single point in VASP (40 atoms): 803 s on 32 vCPUs (AMD EPYC)."]}